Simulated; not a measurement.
{"formula": "RhSbP", "space_group": "P2_1/c", "property": "point defect", "of": {"defect": "C on P's site"}, "method": {"name": "HSE06 supercell at one k-point, with the atoms held where r²SCAN left them after a search in PBEsol, and corrected for its size", "program": "VASP 6.6.1, with our DFT code for the band gap and the permittivities, and pydefect 0.10.1 for the correction"}, "notes": ["Charges from +1 to −1 were calculated, in a supercell of 72 atoms whose images lie 11.5 Å apart. There, at one mean-value k-point, away from Γ, VASP relaxed ten defect structures with PBEsol, and then, with r²SCAN, the best at each charge that the defect held. A relaxation stops, often at its first step in the second functional, once it is predicted to gain under 4 meV more in the first or 8 meV in the second, and that gain is counted. One that runs out of steps may have up to 50 meV left. The size correction (after Kumagai and Oba) uses a static permittivity of 30 to 32 by axis.", "This method can miss carriers that trap themselves on low-spin Co in its oxides, so it may miss one on Rh here, and a shallow level may in truth be deep.", "Only the nearest neighbours are listed, so longer bonds may be left out.", "A shallow level's depth isn't the hybrid's own, since the model takes its mass and permittivity from the study in r²SCAN."], "caution": "Some of these results are doubtful; see the notes after them.", "values": {"host_band_gap_eV": 0.73, "stable_charges": [0, -1], "transition_levels": [{"charges": "0/-1", "above_valence_band_eV": 0.0, "below_conduction_band_eV": 0.73, "kind": "shallow acceptor"}]}, "structure": {"cell": {"a": 6.239, "b": 6.199, "c": 6.256, "beta": 113.52}, "sites": [["Rh", "4e", 0.2058, 0.0158, 0.2032], ["Sb", "4e", 0.3421, 0.6237, 0.1402], ["P", "4e", 0.1488, 0.1364, 0.8273]], "relaxed_in": "r²SCAN", "starting_structure": "a calculated one from the Alexandria database"}, "ground_state": {"method": "r²SCAN", "program": "our DFT code", "energy_above_hull_meV_per_atom": 0, "magnetic_order": "none"}, "notes_on_the_results": {"notes": ["VASP then ran HSE06 on two of the defect's structures and on the perfect cell, with the atoms held. Those are the states that were stable in r²SCAN or might become so, and the hybrid hasn't tested any other charge. The valence-band top is the perfect cell's highest level, moved by r²SCAN's step from its k-point to the true top, and the gap of 0.7 eV is HSE06's by our DFT code. These values leave out spin–orbit coupling, which narrows the ground state's gap by 0.04 eV.", "As the Fermi level rises through the gap, the defect's charge goes from 0 to −1. (0/−1) is shallow: no deeper state of its hole was found, and a hydrogen-like model with a calculated band mass of 0.33 free-electron masses binds it by under 0.01 eV. No positive state was found to be stable in the gap.", "Counting from the valence-band top, the study from r²SCAN's energies, in the same gap, has (0/−1) shallow, under 0.01 eV from the valence-band top by a hydrogen-like model.", "At a charge of −1, it has 3 Rh at 2.19 to 2.27 Å and 1 Sb at 2.30 Å, where P had 3 Rh at 2.35 Å and 1 Sb at 2.56 Å.", "In HSE06 some of the charge is in a band at a charge of 0, so that state is left out.", "These further numbers aren't settled. A state at a charge of 0 isn't counted, since some of the charge is in a band. If it is counted, then by HSE06's own states, at 0 and −1, (0/−1) lies 0.06 eV above the valence-band top. The energy of so spread a hole depends on the cell. At its one k-point, the perfect crystal's highest filled level lies 0.10 eV below the valence-band top, and the hole gains up to 0.10 eV by exchange with itself.", "The remaining notes are on the crystal's structure and ground state.", "Without spin–orbit coupling, a narrow gap in r²SCAN of a compound of Sb, Te, Hg or Tl can be too wide as well as too narrow."], "on_the_method": {"known_error": "Only two deep acceptors' levels were checked, which were 0.06 and 0.13 eV deeper than measured."}}, "run_times": {"this_property": ["Our DFT code, r²SCAN single point (12 atoms, 48 k-points): 12 s on 4 vCPUs (AMD EPYC).", "Our DFT code, HSE06 single point with band energies (12 atoms, 72 k-points, bands at 8 k-points): 3.5 min on 16 vCPUs (AMD EPYC).", "Our DFT code, r²SCAN single point with band energies (12 atoms, 96 k-points, bands at 4 k-points): 10 s on 4 vCPUs (AMD EPYC).", "Our DFT code, r²SCAN DFPT Γ-point phonons, permittivity and Born charges with their ground state (12 atoms, 180 k-points, 900-point k-mesh for the density and further k-points of its own for the field's response): 3.4 min on 16 vCPUs (AMD EPYC).", "pydefect, finite-size charge corrections, 10 runs: 2 to 3 s each on 4 vCPUs (AMD EPYC), summing to 22 s.", "Its runs, timed or not, include those on the perfect crystal, and the semilocal search for the defect's structures."]}}